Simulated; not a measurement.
{"formula": "LaYCu2Ga2", "space_group": "P-3m1", "property": "Bader charges", "method": {"name": "r²SCAN, with Bader's analysis of the density", "program": "our DFT code", "known_error": "In our tests on over 100 crystals, our DFT code's and VASP's mean charges of an element differed by 0.01 e in the median, and by about 0.3 e at most, in perchlorates, where our DFT code's match a calculation with all the electrons."}, "notes": ["A Bader charge is not an oxidation state: in a salt it's usually smaller, and in an alloy it also counts how the atoms share the space.", "Our own script averages the atoms' charges, and gives any maximum of the density on a bond between two like atoms of a non-metal or metalloid to those atoms.", "Electrons between the atoms, as in an electride, count as an atom's unless the density has a maximum there."], "structure": {"cell": {"a": 4.381, "c": 7.47}, "sites": [["La", "1a", 0, 0, 0], ["Y", "1b", 0, 0, 0.5], ["Cu", "2d", "1/3", "2/3", 0.2913], ["Ga", "2d", "1/3", "2/3", 0.7188]], "relaxed_in": "r²SCAN", "starting_structure": "a calculated one from the Alexandria database"}, "values": {"mean_charges_e": {"La": 1.51, "Y": 1.66, "Cu": -0.78, "Ga": -0.8}, "mean_basin_volumes_Å3": {"La": 24.0, "Y": 15.1, "Cu": 19.7, "Ga": 22.8}}, "ground_state": {"method": "r²SCAN", "program": "our DFT code", "energy_above_hull_meV_per_atom": 15, "magnetic_order": "none"}, "run_times": {"this_property": ["Our DFT code, r²SCAN single point with Bader charges (6 atoms, 847 k-points): 19 s on 4 vCPUs (AMD EPYC)."]}}